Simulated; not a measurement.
{"formula": "Mg4TaPt5", "space_group": "P4/mmm", "property": "optical response and colour of a metal", "method": {"name": "r²SCAN", "program": "dft", "known_error": "In our tests on 21 metals, its reflectance near 633 nm missed the measured one by 4 percentage points in the median, but by 19 to 28 in copper, TiN and AuAl₂, and in an earlier test by 38 in VN."}, "notes": ["The spectrum is that of independent particles, without local fields or spin–orbit coupling. The free electrons' damping isn't calculated, but taken as 0.1 eV. The transitions between bands are smeared by 0.1 eV, and their lifetimes, which would smooth peaks and dips, are left out.", "A reflectance is a flat surface's at normal incidence, and the colour is that of its mirror reflection in daylight. They and ε are means over polarisations. The film is free-standing and has that mean ε, and the sunlight is AM1.5G. The sphere is far smaller than the wavelength, and a value for a range is a mean over photon energy.", "The lowest plasmon is taken as the first energy at which ε₁ rises through zero with an ε₂ under 2, or under 5 if that zero is sharp. The strongest peak of energy loss can lie far higher. Over 8 eV ε₁ often grazes zero, so the plasmon can be many eV wide, and another zero could have counted. Its energy hasn't been tested against measurement."], "values": {"unscreened_plasma_energy_of_free_electrons_eV": 5.71, "least_unscreened_plasma_energy_over_polarisations_eV": 5.39, "polarisation_of_plasmon_and_onset": "none, as they are those of the mean ε", "lowest_plasmon_eV": 14.83, "interband_onset_eV": null, "reflectance_percent": {"450 nm": 54, "550 nm": 64, "633 nm": 65, "650 nm": 66}, "permittivity_at_633_nm": {"ε1": -8.7, "ε2": 16}, "interband_ε2": {"0.5 eV": 63, "0.75 eV": 52, "1 eV": 45, "1.25 eV": 35, "1.5 eV": 27, "2 eV": 16, "3 eV": 12, "5 eV": 6.6}, "plasmonic_quality_−ε1/ε2_at_633_nm": 0.53, "colour_CIELAB": {"L*": 83, "a*": -2, "b*": 8, "C*": 8}, "sunlight_absorbed_by_an_opaque_piece_percent": 32, "daylight_through_a_10_nm_film_percent": 27, "width_of_hyperbolic_range_eV": 0.0, "absorption_of_a_small_sphere_in_water_um2_per_um3": {"400 to 700 nm": 19, "700 to 1350 nm": 3.7}, "mean_interband_ε2_from_800_to_2500_nm": 43}, "structure": {"cell": {"a": 2.923, "c": 18.283}, "sites": [["Mg", "2g", 0, 0, 0.2071], ["Mg", "2g", 0, 0, 0.4021], ["Ta", "1a", 0, 0, 0], ["Pt", "1d", 0.5, 0.5, 0.5], ["Pt", "2h", 0.5, 0.5, 0.1033], ["Pt", "2h", 0.5, 0.5, 0.3041]], "relaxed_in": "r²SCAN", "starting_structure": "a calculated one from the Alexandria database"}, "ground_state": {"method": "r²SCAN", "program": "dft", "energy_above_hull_meV_per_atom": 11, "magnetic_order": "none"}, "notes_on_the_results": {"notes": ["The free electrons' plasma energy is 5.71 eV (5.9 across c and 5.4 along c). The mean ε₁ first rises through zero at 9.47 eV, but with an ε₂ of 2.8 that is too damped to count as a plasmon. With such a loss a zero counts only if its width is under a fifth of its energy, and this one's width is more than that energy. The lowest zero that is sharp, or has little loss, is the plasmon at 14.83 eV.", "The mean ε₂ of the transitions between bands is already over 1 at 0.3 eV, the lowest energy that is looked at, so no onset is given. A clear window, in which it stays under 1 just above the plasmon, is looked for only where the plasmon lies under 5 eV.", "At 633 nm, by axis, ε is −5.7 + 19i across c and −15 + 11i along c. Depending on the polarisation, it reflects 59% across c and 75% along c, a contrast of 16 points.", "The absorption of a small sphere of it in water has no strong, clear peak between 0.5 and 5 eV, but rises to 64 μm² per μm³ by 5 eV. The sphere's plasmon needs ε₁ near −3.5 and a small ε₂.", "From 4.31 eV to 6.13 eV, ε₁ is negative for one polarisation and positive for another. But to count as hyperbolic it has to be larger in size than ε₂ in both, and no such range is 0.05 eV wide. Within that stretch it comes nearest at 5.20 eV, where ε is −1.5 + 6.7i across c and 1.7 + 7.3i along c."]}, "run_times": {"this_property": ["r²SCAN single point with independent-particle optics (10 atoms, 484 k-points, 242-point k-mesh for the optics, 152 bands, k·p interpolation between the k-points): 1.8 min on 4 vCPUs (AMD EPYC)."]}}